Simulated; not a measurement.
{"fragment": "CH3NHCH2CH2", "formula": "C3H8N", "face": "NiSi(111)", "about": "Part of a network of reactions for the thermal atomic layer deposition of NiSi on itself. The slab was cut from the crystal at rev-vdW-DF2's lattice (a = 5.156, b = 3.364, c = 5.600 Å), and is 8.2 Å thick, with its lowest 57% of atoms held and Ni and Si outermost. In rev-vdW-DF2 it had the lowest surface energy, by only 1 to 3%, of 39 endings of 9 low-index faces that aren't polar, each in its smallest cell, at chemical potentials midway between those of the film's equilibria with its two neighbouring solids. In rev-vdW-DF2's tests of this slab with Cl, CO and an adatom, a finer k-mesh than the energies' moved an energy of adsorption by up to 0.01 eV (0.8%), a wider cell (where the site was the same) by 0.009 eV (0.7%), and more held layers by 0.03 eV (2.3%), where the percentages are of those energies' mean size.", "method": "Plane-wave PAW DFT. rev-vdW-DF2 made the structures and vibrations, from starts that learned potentials proposed, and r²SCAN+rVV10, optB88-vdW and RPBE are single points on those structures. optB88-vdW is close kin to rev-vdW-DF2, so their agreement shows little, and RPBE has no dispersion, so it binds large fragments too weakly. A star marks what is adsorbed. Each fragment is alone in its cell on a clean face, where a film that grows is crowded and rough. Energies are electronic, with no zero-point energy unless they say so. The slab is Ni42Si48, with its lowest 51 atoms held, in a cell of 1.16 nm² by 25 Å, with a dipole correction. Its k-mesh is 2×2 shifted for structures and 3×3 shifted for energies, which are extrapolated from a Gaussian smearing of 0.2 eV. Each energy had a search for lower electronic states. rev-vdW-DF2's also tested for a magnet, and the other methods have spin only where it found one. Free molecules and solids were relaxed in rev-vdW-DF2 too, in cells and meshes of their own, and each method has one cutoff for them and the slab. Atoms count as bonded within 1.22 times the sum of their covalent radii plus 0.1 Å, and hollows of different stacking aren't told apart. Wavenumbers are with the slab held still, so by the reduced mass the stretch of a bond to one of its atoms is too low, by up to about half where that atom is much the lighter.", "search": "The learned potential PET-MAD relaxed 112 starts, which were made by docking it at random sites. It then tried 64 changes to the lowest. Another learned potential relaxed 144 more starts. DFT relaxed 5 of the proposed structures.", "known_errors": ["Against 9 binding energies of H, O and small molecules on Ru, Rh and Ir, derived from measurements, the mean absolute error was 0.33 eV (29% of the mean size) in rev-vdW-DF2, 0.49 (43%) in r²SCAN+rVV10, 0.33 (29%) in optB88-vdW and 0.29 (25%) in RPBE. In rev-vdW-DF2, all of them were too strong. RPBE's error is mostly that of NH₃ and two alkanes, which it binds too weakly or not at all. In rev-vdW-DF2, 7 differences between them of over 0.2 eV (0.61 on average) were 25% off, and 100% had the right sign. So rev-vdW-DF2 missed our pass mark (0.2 eV and 25%, with differences under 50% off and 85% right in sign). Trends between faces are barely tested. No measured case had a halogen, a precursor or a large ligand, or was on Mo or a compound.", "A random 75 early fragments were searched again, about three times as hard and from another seed. In rev-vdW-DF2 that found a state over 0.1 eV lower (3% of a mean formation energy) in 6 of them, by at most 0.8 eV. The larger ones among them had had about 50 to 65 starts on PET-MAD, where later ones have 112."], "first_starts_that_became_something_else_on_PET-MAD": {"C2H4* + CH3NH*": 4}, "formation_energy_eV": {"reaction": "3 CH4(g) + NH3(g) → CH3NHCH2CH2* + 3.5 H2(g)", "rev-vdW-DF2": 0.99, "r²SCAN+rVV10": 1.05, "optB88-vdW": 0.96, "RPBE": 2.5, "range": "1.54 eV, 112% of their mean size (0.09 eV without RPBE)", "signs": "agree"}, "in_rev-vdW-DF2": {"bonded": "C to 1 Si; N to 1 Si", "bonds_to_the_slab_Å": {"C1–Si(s)": [1.92], "N7–Si(s)": [2.03]}, "own_bonds_Å": {"C1–C4": 1.53, "C4–N7": 1.51, "N7–C9": 1.49}, "bader_charge_e": -0.67, "bader_charges_e": {"C1": -0.63, "C4": 0.28, "N7": -1.15, "C9": 0.28}, "work_function_eV": {"clean": 4.92, "with_it": 3.79}, "largest_move_of_a_slab_atom_Å": 0.26, "poses_and_their_eV_above_it_on_the_structures_mesh": [["C to 1 Si; N to 1 Si", 0.0], ["C to 1 Si; N to 1 Si", 0.07], ["C to 1 Si; N to 1 Ni", 0.1], ["C to 1 Si; N to 1 Ni", 0.12], ["C to 1 Si; N to 1 Si", 0.17]], "structure_Å": "C1 0.00 0.00 1.88; H2 0.38 -0.81 2.52; H3 -1.10 -0.01 1.98; C4 0.58 1.31 2.41; H5 1.67 1.35 2.26; H6 0.38 1.41 3.49; N7 0.03 2.55 1.76; H8 -0.99 2.47 1.68; C9 0.34 3.74 2.60; H10 1.43 3.86 2.65; H11 -0.10 4.64 2.14; H12 -0.07 3.60 3.61; Si(s) 0.45 -0.41 0.05; Si(s) 0.63 2.76 -0.17"}, "run_times": ["a search for a fragment's poses with the learned potential PET-MAD (102 atoms): 596 s on 16 vCPUs (AMD EPYC).", "relaxations with a learned potential, and not DFT (102 atoms): 23 s on one shared H100.", "rev-vdW-DF2 relaxation of a slab, 6 runs (90 to 102 atoms): 40 to 383 s each on 16 vCPUs (AMD EPYC).", "rev-vdW-DF2 single point on a slab, with a search for lower electronic states, 3 runs (90 to 102 atoms): 27 to 386 s each on 16 vCPUs (AMD EPYC).", "r²SCAN+rVV10 single point on a slab, with a search for lower electronic states, 2 runs (90 to 102 atoms): 126 to 203 s each on 16 vCPUs (AMD EPYC).", "optB88-vdW single point on a slab, with a search for lower electronic states, 2 runs (90 to 102 atoms): 44 to 80 s each on 16 vCPUs (AMD EPYC).", "RPBE single point on a slab, with a search for lower electronic states, 2 runs (90 to 102 atoms): 29 to 65 s each on 16 vCPUs (AMD EPYC).", "rev-vdW-DF2 force constants of an adsorbate by finite differences in the DFT code, 2 runs (102 atoms): 940 to 1,129 s each on 16 vCPUs (AMD EPYC, Intel Xeon)."]}